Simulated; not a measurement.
{"formula": "MgTiPd6", "space_group": "P4/mmm", "property": "orbital make-up of the electronic states", "method": {"name": "r²SCAN, with Löwdin's projections of the states", "program": "our DFT code", "known_error": "In our tests on 61 crystals, our DFT code and VASP agreed within 0.05 eV on a centre and 1 point on a share nine times in ten, but another choice of orbitals often changes a share by 10 to 60% of itself, and typically moves a centre by 0.1 eV, or by 0.3 for an early metal's d and 0.7 for a metal's p."}, "notes": ["Our DFT code projects the states on free atoms' orbitals, made orthogonal by Löwdin's method, and our own script averages over energy, so counts and shares are approximate.", "A shell's centre is the mean energy of the middle 80% of its filled states, over all its element's atoms, and its marks are the means around their 10% and 90% points. Its count includes its share of the bonds, so a formally empty shell has one too.", "Energies are from the Fermi level, and states are counted down to −12 eV, or −17 for Ti 3d. A shell may have gaps between its marks, so its centre is a mean and needn't be a level. Weight in a distant band can pull a mark far out, and the centre too.", "Densities of states are of both spins, and are converged to about 5%, except beside narrow peaks and in dips. Those at the Fermi level are averaged over about 0.1 eV, so beside a steep edge they take in its tail.", "The rest of the states lies in shells that aren't named, such as most elements' outer s, or in no orbital, as between the atoms. Most metals' empty p shells aren't projected on, so their neighbours' counts and shares take in part of that weight."], "structure": {"cell": {"a": 3.916, "c": 7.812}, "sites": [["Mg", "1a", 0, 0, 0], ["Ti", "1b", 0, 0, 0.5], ["Pd", "1c", 0.5, 0.5, 0], ["Pd", "1d", 0.5, 0.5, 0.5], ["Pd", "4i", 0, 0.5, 0.2573]], "relaxed_in": "r²SCAN", "starting_structure": "a calculated one from the Alexandria database"}, "values": {"filled_shells": {"Ti 3d": {"electrons_per_atom": 2.7, "centre_eV": -2.44, "lower_mark_eV": -4.8, "upper_mark_eV": -0.3}, "Pd 4d": {"electrons_per_atom": 9.4, "centre_eV": -2.79, "lower_mark_eV": -4.6, "upper_mark_eV": -0.9}}, "states_at_the_fermi_level_per_eV_per_atom": 0.77, "mean_states_per_eV_per_atom_in_ranges_from_the_fermi_level": {"−1.5 to 0 eV": 1.13, "−0.3 to 0 eV": 1.08, "0 to 0.3 eV": 0.48, "0 to 1.5 eV": 0.51}, "shares_at_the_fermi_level_percent": {"Pd 4d": 66, "Ti 3d": 15, "the rest": 19}, "states_at_the_fermi_level_per_eV_per_atom_of_its_element": {"Ti 3d": 0.95, "Pd 4d": 0.67}}, "ground_state": {"method": "r²SCAN", "program": "our DFT code", "energy_above_hull_meV_per_atom": 0, "magnetic_order": "none"}, "notes_on_the_results": {"notes": ["Within 1.5 eV of the Fermi level the density of states, per eV and atom and averaged over about 0.1 eV, is highest (2.04) at the lower end of that range. Within 1.5 eV of the Fermi level it is lowest (0.11) at +0.65 eV."]}, "run_times": {"this_property": ["Our DFT code, r²SCAN single point with density of states (8 atoms, 405 k-points, 2,601-point k-mesh for the density of states): 16 s on 16 vCPUs (AMD EPYC)."]}}